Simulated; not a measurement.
{"formula": "MgAu3Zn2", "space_group": "P4/mmm", "property": "relaxed structure and formation energy", "method": {"name": "r²SCAN", "program": "dft", "known_error": "On alloys and other crystals with few anions or none in our tests, it missed measured formation enthalpies by 0.05 eV per atom and volumes by 1.5% on average. Its competing phases and elements may have used any of our builds. Put on one zero, their energies agreed within 0.13 meV per atom in nine of ten, but about one magnetic run in fifty ended in another state."}, "notes": ["A learned potential took the relaxation's first steps, and DFT finished it. No distortion of lower symmetry was looked for, except any that an order of spins or orbitals brings, so the crystal may be unstable against one.", "The values with spin–orbit coupling rest on a further run, with no atom moved. All the others leave it out.", "The hull is built from a list of measured and predicted phases of these elements, in the same method. Most of those were relaxed by a learned potential and then loosely by DFT, which in a few left the potential's cell as it was.", "In our tests the cohesive energies of 22 transition metals missed by 0.4 eV per atom on average, and a compound carries its elements' errors in proportion.", "The states at the Fermi level are averaged over about 0.1 eV.", "A label such as Au1 counts that element's sites, in the structure's order.", "The formation energy is relative to hcp Mg, fcc Au and hcp Zn."], "caution": "Some of these results are doubtful; see the notes after them.", "values": {"formation_energy_eV_per_atom": -0.358, "energy_above_hull_meV_per_atom": 7, "cohesive_energy_eV_per_atom": 2.84, "band_gap_eV": 0.0, "states_at_fermi_level_per_eV_per_atom": 0.23, "unenhanced_sommerfeld_coefficient_mJ_per_K2_per_mol_of_atoms": 0.54, "density_g_per_cm3": 12.73, "volume_Å3_per_atom": 16.22, "magnetic_order": "none", "formation_energy_with_spin_orbit_eV_per_atom": -0.365, "band_gap_with_spin_orbit_eV": 0.0, "states_at_fermi_level_with_spin_orbit_per_eV_per_atom": 0.23, "dimensions_of_bonding": 3, "is_polar": false, "nearest_neighbours_Å": {"Au–Zn": 2.73, "Mg–Au": 2.83}, "neighbours": {"Mg": "8 Au at 2.83 Å, 2 Zn at 3.20 Å and 4 Mg at 3.21 Å", "Au1": "8 Zn at 2.74 Å and 6 Au (2 at 3.04 and 4 at 3.21 Å)", "Au2": "4 Zn at 2.73 Å, 4 Mg at 2.83 Å and 5 Au (1 at 3.04 and 4 at 3.21 Å)", "Zn": "8 Au (4 at 2.73 and 4 at 2.74 Å), 5 Zn (1 at 3.06 and 4 at 3.21 Å) and 1 Mg at 3.20 Å"}, "lowest_mixture_of_other_formulas": [{"formula": "MgAu2Zn", "space_group": "P6_3/mmc", "share_of_atoms": 0.667, "formation_energy_eV_per_atom": -0.431, "structure_is_from": "OQMD"}, {"formula": "AuZn", "space_group": "P2_13", "share_of_atoms": 0.333, "formation_energy_eV_per_atom": -0.232, "structure_is_by_analogy": true}], "energy_above_that_mixture_meV_per_atom": 7}, "structure": {"cell": {"a": 3.208, "c": 9.458}, "sites": [["Mg", "1a", 0, 0, 0], ["Au", "1d", 0.5, 0.5, 0.5], ["Au", "2h", 0.5, 0.5, 0.1787], ["Zn", "2g", 0, 0, 0.3383]], "relaxed_in": "r²SCAN", "before_relaxation": {"source": "a calculated one from the Alexandria database", "space_group": "P4/mmm", "cell": {"a": 3.27, "c": 9.428}, "sites": [["Mg", "1a", 0, 0, 0], ["Au", "1d", 0.5, 0.5, 0.5], ["Au", "2h", 0.5, 0.5, 0.1763], ["Zn", "2g", 0, 0, 0.3371]]}}, "notes_on_the_results": {"notes": ["The AuZn in the mixture lies 10 meV per atom below a measured form, which is in space group Pm-3m (COD 1510322).", "Another structure of this formula, one from Alexandria in space group Cmmm, lies 1 meV per atom above the crystal, which counts as a tie, and has nearly the same volume.", "No lower state came from starting with parallel spins."]}, "run_times": {"relaxation_and_ground_state": ["The learned potential PET-MAD, first guess at the structure, which DFT may not use (6 atoms): 10 s on 4 vCPUs (Intel Xeon).", "r²SCAN single point, 5 runs (6 atoms): from 7 s (100 k-points, spin-polarised) to 13 s (968 k-points) on 4 vCPUs (AMD EPYC), summing to 47 s.", "r²SCAN relaxation (6 atoms, 392 k-points, 5 steps): 14 s on 4 vCPUs (AMD EPYC).", "r²SCAN relaxation (6 atoms, 968 k-points, 8 steps): 12 s on 16 vCPUs (AMD EPYC).", "r²SCAN single point with band energies (6 atoms, 432 k-points, bands at 211 k-points): 18 s on 4 vCPUs (AMD EPYC).", "r²SCAN single point with density of states (6 atoms, 243 k-points, 1,944-point k-mesh for the density of states): 10 s on 4 vCPUs (AMD EPYC).", "r²SCAN+SOC single point with density of states (6 atoms, 243 k-points, 1,944-point k-mesh for the density of states): 15 s on 16 vCPUs (AMD EPYC).", "Together these used 14 vCPU-minutes."]}}